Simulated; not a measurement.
{"formula": "CrPaTaO6", "space_group": "C2/c", "property": "relaxed structure and formation energy", "method": {"name": "r²SCAN+U (U = 1 eV on Cr)", "program": "dft", "known_error": "On oxides and halides with a U in our tests, it missed measured formation enthalpies by 0.03 eV per atom and volumes by 1% on average."}, "notes": ["A learned potential took the relaxation's first steps, and DFT finished it. No distortion of lower symmetry was looked for, except any that an order of spins or orbitals brings, so the crystal may be unstable against one.", "The values with spin–orbit coupling rest on a further run, with no atom moved and the spins started along c. All the others leave it out. With Pa to Cm we haven't tested the coupling's effect on the formation energy against measurement, and it can differ much between functionals and between programs.", "The hull is built from a list of measured and predicted phases of these elements, in the same method. Most of those were relaxed by a learned potential and then loosely by DFT, which in a few left the potential's cell as it was.", "The energies of the metals with a U, and of O₂, F₂ and Cl₂, each have a shift that is fitted to measured formation enthalpies.", "A label such as O1 counts that element's sites, in the structure's order.", "Our list of phases has no other structure of this formula, so none was compared.", "Few compounds of Pa have been made, so a missing competing phase is likelier than usual.", "Protactinium has no stable isotope, so this crystal is radioactive.", "In our tests on oxides, the gap in r²SCAN with a U missed measured ones by 0.5 eV on average, and was about as often too wide as too narrow.", "r²SCAN+U can choose the wrong magnetic order, or give one to a crystal that really has none.", "With a U, an order of the d orbitals can distort a crystal far more than it really does."], "caution": "Some of these results are doubtful; see the notes after them.", "structure": {"cell": {"a": 5.93, "b": 9.08, "c": 9.199, "beta": 99.73}, "sites": [["Cr", "4a", 0, 0, 0], ["Pa", "4e", 0, 0.3265, 0.25], ["Ta", "4e", 0, 0.6728, 0.25], ["O", "8f", 0.0989, 0.4899, 0.6368], ["O", "8f", 0.1348, 0.1732, 0.6336], ["O", "8f", 0.1801, 0.1642, 0.1326]], "relaxed_in": "r²SCAN+U (U = 1 eV on Cr)", "before_relaxation": {"source": "a calculated one from the Alexandria database", "space_group": "P-31c", "cell": {"a": 5.559, "c": 8.929}, "sites": [["Cr", "2b", 0, 0, 0], ["Pa", "2c", "1/3", "2/3", 0.25], ["Ta", "2d", "2/3", "1/3", 0.25], ["O", "12i", 0.0246, 0.3583, 0.6319]]}}, "values": {"formation_energy_eV_per_atom": -3.064, "energy_above_hull_meV_per_atom": 174, "band_gap_eV": 1.87, "gap_is_direct": false, "least_direct_gap_eV": 1.89, "density_g_per_cm3": 7.62, "volume_Å3_per_atom": 13.56, "magnetic_order": "ferromagnetic", "kind_of_order_is_decided_in_this_method": false, "net_moment_μB_per_formula_unit": 4.0, "formation_energy_with_spin_orbit_eV_per_atom": -3.074, "band_gap_with_spin_orbit_eV": 1.8, "dimensions_of_bonding": 3, "is_polar": false, "nearest_neighbours_Å": {"Ta–O": 1.95, "Cr–O": 2.07, "Pa–O": 2.1}, "neighbours": {"Cr": "6 O (2 at 2.07, 2 at 2.10 and 2 at 2.87 Å) [CrO₄ square, angles 85 to 95°]", "Pa": "6 O (2 at 2.10, 2 at 2.21 and 2 at 2.25 Å) [PaO₆ octahedron, angles 74 to 106°]", "Ta": "6 O (2 at 1.95, 2 at 2.01 and 2 at 2.02 Å) [TaO₆ octahedron, angles 82 to 99°]", "O1": "1 Ta at 1.95 Å, 1 Pa at 2.10 Å and 1 Cr at 2.87 Å", "O2": "1 Ta at 2.01 Å, 1 Cr at 2.07 Å and 1 Pa at 2.25 Å", "O3": "1 Ta at 2.02 Å, 1 Cr at 2.10 Å and 1 Pa at 2.21 Å"}, "shortest_distances_of_other_pairs_Å": {"Pa–Ta": 3.14, "Cr–Pa": 3.75, "Cr–Ta": 3.76}, "lowest_mixture_of_other_formulas": [{"formula": "PaTaO5", "space_group": "C2/c", "share_of_atoms": 0.518, "formation_energy_eV_per_atom": -3.597, "structure_is_from": "Alexandria"}, {"formula": "CrPaO4", "space_group": "Pbcn", "share_of_atoms": 0.222, "formation_energy_eV_per_atom": -3.303, "structure_is_by_analogy": true}, {"formula": "CrTaO4", "space_group": "I4_1md", "share_of_atoms": 0.222, "formation_energy_eV_per_atom": -2.875, "structure_is_from": "the Materials Project"}, {"formula": "Cr", "share_of_atoms": 0.037}], "energy_above_that_mixture_meV_per_atom": 174}, "notes_on_the_results": {"notes": ["Another state ties with parallel spins, which are shown by convention.", "The lowest orders that were compared lie within 1 meV per magnetic atom of each other, so in this method the crystal would order only below about 10 K, if at all, unless other pairs of spins couple more strongly.", "The crystal's relaxation began in space group P-31c with 18 atoms in the primitive cell, and didn't keep that symmetry.", "Through its 6 O, Cr shares corners with 6 Pa and 6 Ta. Through its 6 O, Pa shares edges with 3 Ta, and corners with 6 Cr. Through its 6 O, Ta shares edges with 3 Pa, and corners with 6 Cr.", "The formation energy is relative to Cr's fitted energy, tetragonal Pa, bcc Ta and O₂'s fitted energy.", "The lowest calculated mixture of competing phases rests on the fitted energy of Cr, with which that metal's compounds are usually off by 0.1 eV for each of its atoms, and seldom by over 0.3. Alloys and other metal-rich compounds of Cr are left out in r²SCAN+U, and one of them might lower the mixture.", "The magnetic order is undecided, since the lowest states are too close to rank with confidence.", "The gap depends on the order: in r²SCAN+U and on the same k-points, another state, with opposed spins and no net moment, has a gap that is 0.07 eV wider.", "Occupations of the d shells' natural orbitals, out of 1 for each spin, with U = 1 eV on Cr: Cr, majority 0.99, 0.98 × 2, 0.94, 0.23 and minority 0.16, 0.05 × 2, 0.03 × 2.", "The electrons with a U may settle in several states, and this is the lowest that a search found in this cell. The orbitals with a U have less symmetry than the starting structure, and the atoms were free to follow.", "The band gap is indirect, from the zone-boundary point k = (0.5, 0.5, 0) to a point near k = (0.23, 0.06, −0.29). Both edges of the gap belong to the majority spin. The least direct gap within one spin lies at the zone-boundary point k = (0.5, 0.5, 0). Here k is in the reciprocal axes of the conventional cell."]}, "run_times": {"relaxation_and_ground_state": ["The learned potential PET-OMat, first guess at the structure, which DFT may not use (18 atoms): 18 s on 4 vCPUs (AMD EPYC).", "r²SCAN+U single point, 18 runs (18 atoms, spin-polarised): from 22 s (24 k-points, light settings) to 88 s (81 k-points, light settings) on 4 vCPUs (Intel Xeon), summing to 15 min.", "r²SCAN+U single point, 14 runs (spin-polarised): from 8 s (36 atoms, 16 k-points, light settings) to 6.5 min (72 atoms, 48 k-points) on 16 vCPUs, summing to 14 min.", "r²SCAN+U search for the lowest filling of the orbitals, 3 runs (18 atoms, 12 k-points, spin-polarised, light settings): 17 s to 2.5 min each on 4 vCPUs (Intel Xeon), summing to 3.1 min.", "r²SCAN+U relaxation, 4 runs (18 atoms, spin-polarised): from 29 s (45 k-points, 2 steps) to 6.7 min (81 k-points, 23 steps) on 16 vCPUs (Intel Xeon), summing to 10 min.", "r²SCAN+U single point with band energies, 3 runs (18 atoms, spin-polarised): from 16 s (32 k-points, bands at 18 k-points) to 50 s (192 k-points, bands at 91 k-points) on 16 vCPUs (Intel Xeon), summing to 1.7 min.", "r²SCAN+U+SOC single point with band energies (18 atoms, 32 k-points, bands at 18 k-points): 93 s on 16 vCPUs (Intel Xeon).", "Together these used 8.5 vCPU-hours."]}}